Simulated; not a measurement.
{"fragment": "CH3N(CH3)CH2C(CH3)O", "formula": "C5H11NO", "face": "η₂-CuAl(001)", "about": "Part of a network of reactions for the thermal atomic layer deposition of CuAl on itself. The slab was cut from the crystal at rev-vdW-DF2's lattice (a = 12.064, b = 4.085, c = 6.914 Å), and is 11.3 Å thick, with its lowest 70% of atoms held and Al and Cu outermost. That cell is monoclinic, with β = 124.9°. In rev-vdW-DF2 it had the lowest surface energy of 43 endings of 6 low-index faces that aren't polar, each in its smallest cell, at chemical potentials midway between those of the film's equilibria with its two neighbouring solids. In rev-vdW-DF2's tests of this slab with Cl, CO and an adatom, a finer k-mesh than the energies' moved an energy of adsorption by up to 0.02 eV (1.6%), a wider cell (where the site was the same) by 0.01 eV (1.1%), and more held layers by 0.05 eV (3.6%), where the percentages are of those energies' mean size. The film is taken to be this form of the crystal, though it may grow in another, or be amorphous.", "method": "Plane-wave PAW DFT. rev-vdW-DF2 made the structures and vibrations, from starts that learned potentials proposed, and r²SCAN+rVV10, optB88-vdW and RPBE are single points on those structures. optB88-vdW is close kin to rev-vdW-DF2, so their agreement shows little, and RPBE has no dispersion, so it binds large fragments too weakly. A star marks what is adsorbed. Each fragment is alone in its cell on a clean face, where a film that grows is crowded and rough. Energies are electronic, with no zero-point energy unless they say so. The slab is Al60Cu55, with its lowest 80 atoms held, in a cell of 1.23 nm² by 27.5 Å, with a dipole correction. Its k-mesh is 2×2 shifted for structures and 3×3 shifted for energies, which are extrapolated from a Gaussian smearing of 0.2 eV. Each energy had a search for lower electronic states. rev-vdW-DF2's also tested for a magnet, and the other methods have spin only where it found one. Free molecules and solids were relaxed in rev-vdW-DF2 too, in cells and meshes of their own, and each method has one cutoff for them and the slab. Atoms count as bonded within 1.22 times the sum of their covalent radii plus 0.1 Å, and hollows of different stacking aren't told apart. Wavenumbers are with the slab held still, so by the reduced mass the stretch of a bond to one of its atoms is too low, by up to about half where that atom is much the lighter.", "search": "The learned potential PET-MAD relaxed 112 starts, which were made by docking it at random sites. It then tried 96 changes to the lowest. Another learned potential relaxed 144 more starts. DFT relaxed 5 of the proposed structures.", "known_errors": ["Against 9 binding energies of H, O and small molecules on Ru, Rh and Ir, derived from measurements, the mean absolute error was 0.33 eV (29% of the mean size) in rev-vdW-DF2, 0.49 (43%) in r²SCAN+rVV10, 0.33 (29%) in optB88-vdW and 0.29 (25%) in RPBE. In rev-vdW-DF2, all of them were too strong. RPBE's error is mostly that of NH₃ and two alkanes, which it binds too weakly or not at all. In rev-vdW-DF2, 7 differences between them of over 0.2 eV (0.61 on average) were 25% off, and 100% had the right sign. So rev-vdW-DF2 missed our pass mark (0.2 eV and 25%, with differences under 50% off and 85% right in sign). Trends between faces are barely tested. No measured case had a halogen, a precursor or a large ligand, or was on Mo or a compound.", "A random 75 early fragments were searched again, about three times as hard and from another seed. In rev-vdW-DF2 that found a state over 0.1 eV lower (3% of a mean formation energy) in 6 of them, by at most 0.8 eV. The larger ones among them had had about 50 to 65 starts on PET-MAD, where later ones have 112."], "adsorption_energy_eV": {"reaction": "CH3N(CH3)CH2C(CH3)O(g) → CH3N(CH3)CH2C(CH3)O*", "rev-vdW-DF2": -2.81, "r²SCAN+rVV10": -2.95, "optB88-vdW": -3.01, "RPBE": -1.32, "range": "1.69 eV, 67% of their mean size (0.20 eV without RPBE)", "signs": "agree"}, "formation_energy_eV": {"reaction": "5 CH4(g) + H2O(g) + NH3(g) → CH3N(CH3)CH2C(CH3)O* + 7 H2(g)", "rev-vdW-DF2": 2.61, "r²SCAN+rVV10": 3.16, "optB88-vdW": 2.33, "RPBE": 5.06, "range": "2.73 eV, 83% of their mean size (0.83 eV without RPBE)", "signs": "agree"}, "desorption": {"about": "Whole, by detailed balance with an ideal gas, assuming that every collision sticks with no barrier, on 15 sites a nm². It may react sooner. The adsorbate's atoms vibrate harmonically on a rigid slab, with imaginary modes and those under 50 cm⁻¹ raised to that, which understates the entropy of what is loosely bound.", "°C": [200, 300, 400], "rev-vdW-DF2_zero_point_change_on_adsorbing_eV": 0.07, "free_energy_of_adsorption_at_10_Pa_eV": {"rev-vdW-DF2": [-1.18, -0.85, -0.52], "r²SCAN+rVV10": [-1.31, -0.98, -0.66], "optB88-vdW": [-1.38, -1.05, -0.72], "RPBE": [0.32, 0.65, 0.97]}, "log10_rate_constant_per_s": {"rev-vdW-DF2": [-8.7, -3.6, -0.1], "r²SCAN+rVV10": [-10.1, -4.8, -1.1], "optB88-vdW": [-10.8, -5.3, -1.6], "RPBE": [7.3, 9.5, 11.1], "range": [18.1, 14.8, 12.7], "range_without_RPBE": [2.1, 1.7, 1.5]}}, "in_rev-vdW-DF2": {"bonded": "C to 1 Al; O to 1 Al; N to 1 Al", "bonds_to_the_slab_Å": {"C5–Al(s)": [2.08], "O6–Al(s)": [1.77], "N10–Al(s)": [2.12]}, "own_bonds_Å": {"C1–C5": 1.53, "C5–O6": 1.43, "C5–C7": 1.54, "C7–N10": 1.51, "N10–C11": 1.49, "N10–C15": 1.49}, "bader_charge_e": -1.58, "bader_charges_e": {"C1": 0.01, "C5": -0.05, "O6": -1.32, "C7": 0.26, "N10": -1.11, "C11": 0.26, "C15": 0.28}, "work_function_eV": {"clean": 4.09, "with_it": 3.61}, "largest_move_of_a_slab_atom_Å": 0.46, "wavenumbers_cm-1": "76 101 143 151 194 215 220 255 272 287 305 324 355 396 456 515 541 593 814 851 900 930 959 978 1009 1065 1077 1117 1135 1169 1205 1291 1334 1351 1379 1403 1411 1415 1424 1428 1436 1441 1451 2837 2888 2918 2927 2951 2958 2979 2996 3006 3019 3051", "poses_and_their_eV_above_it_on_the_structures_mesh": [["C to 1 Al; O to 1 Al; N to 1 Al", 0.0], ["C to 1 Al; O to 1 Al; N to 1 Al", 0.06], ["C to 1 Al; O to 1 Al; N to 1 Al", 0.21], ["C to 1 Al and 1 Cu; O to 1 Al; N to 1 Al", 0.48], ["C to 1 Al and 1 Cu; O to 1 Al; N to 1 Al", 0.53]], "structure_Å": "C1 0.00 0.00 2.86; H2 -0.47 -0.27 3.83; H3 -0.64 0.76 2.38; H4 0.98 0.47 3.07; C5 0.13 -1.24 1.97; O6 -1.19 -1.80 1.83; C7 1.09 -2.18 2.72; H8 2.09 -1.72 2.67; H9 0.80 -2.23 3.80; N10 1.24 -3.62 2.29; C11 0.14 -4.41 2.91; H12 0.25 -5.47 2.62; H13 0.21 -4.32 4.01; H14 -0.83 -4.02 2.57; C15 2.52 -4.11 2.85; H16 2.63 -5.19 2.64; H17 2.54 -3.95 3.94; H18 3.36 -3.58 2.39; Al(s) 0.95 -0.63 0.17; Al(s) -2.07 -2.04 0.31; Al(s) 1.23 -4.06 0.21"}, "run_times": ["a search for a fragment's poses with the learned potential PET-MAD (133 atoms): 1,837 s on 16 vCPUs (Intel Xeon).", "relaxations with a learned potential, and not DFT (133 atoms): 33 s on one shared H100.", "rev-vdW-DF2 relaxation of a slab, 6 runs (115 to 133 atoms): 93 to 167 s each on 16 vCPUs (AMD EPYC, Intel Xeon).", "rev-vdW-DF2 single point on a slab, with a search for lower electronic states, 3 runs (115 to 133 atoms): 61 to 696 s each on 16 vCPUs (AMD EPYC, Intel Xeon).", "r²SCAN+rVV10 single point on a slab, with a search for lower electronic states, 2 runs (115 to 133 atoms): 171 to 298 s each on 16 vCPUs (AMD EPYC, Intel Xeon).", "optB88-vdW single point on a slab, with a search for lower electronic states, 2 runs (115 to 133 atoms): 120 to 266 s each on 16 vCPUs (AMD EPYC, Intel Xeon).", "RPBE single point on a slab, with a search for lower electronic states, 2 runs (115 to 133 atoms): 43 to 70 s each on 16 vCPUs (AMD EPYC).", "rev-vdW-DF2 force constants of an adsorbate by finite differences in the DFT code, 3 runs (133 atoms): 831 to 1,076 s each on 16 vCPUs (AMD EPYC, Intel Xeon)."]}